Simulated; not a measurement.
{"formula": "MnPd4Pt", "space_group": "P2/m", "property": "Bader charges", "method": {"name": "r²SCAN, with Bader's analysis of the density", "program": "our DFT code", "known_error": "In our tests on over 100 crystals, our DFT code's and VASP's mean charges of an element differed by 0.01 e in the median, and by about 0.3 e at most, in perchlorates, where our DFT code's match a calculation with all the electrons."}, "notes": ["Sites are numbered by element in the order of the structure's list, and are given only where an element's atoms differ by 0.05 e or more.", "A Bader charge is not an oxidation state: in a salt it's usually smaller, and in an alloy it also counts how the atoms share the space.", "Our own script averages the atoms' charges, and gives any maximum of the density on a bond between two like atoms of a non-metal or metalloid to those atoms.", "Electrons between the atoms, as in an electride, count as an atom's unless the density has a maximum there.", "The values leave out spin–orbit coupling.", "The remaining notes are on the crystal's structure and ground state.", "r²SCAN can give a metal moments that are too large, or that the real one lacks, and can choose the wrong order."], "structure": {"cell": {"a": 4.766, "b": 2.792, "c": 6.724, "beta": 90.09}, "sites": [["Mn", "1a", 0, 0, 0], ["Pd", "2m", 0.3321, 0, 0.671], ["Pd", "2n", 0.1651, 0.5, 0.3304], ["Pt", "1e", 0.5, 0.5, 0]], "relaxed_in": "r²SCAN", "starting_structure": "a calculated one from the Alexandria database"}, "values": {"mean_charges_e": {"Mn": 0.96, "Pd": -0.11, "Pt": -0.52}, "charges_of_unlike_sites_e": {"Pd1": -0.06, "Pd2": -0.16}, "mean_basin_volumes_Å3": {"Mn": 10.6, "Pd": 15.3, "Pt": 17.8}}, "ground_state": {"method": "r²SCAN", "program": "our DFT code", "energy_above_hull_meV_per_atom": 28, "magnetic_order": "antiferromagnetic"}, "notes_on_the_results": {"notes": ["The remaining notes are on the crystal's structure and ground state.", "The crystal lies 28 meV per atom above another structure of this formula, one built by analogy with a form of MgPd₄Pt, in space group Cmmm."]}, "run_times": {"this_property": ["Our DFT code, r²SCAN single point with Bader charges (12 atoms, 480 k-points, spin-polarised): 43 s on 16 vCPUs (AMD EPYC)."]}}